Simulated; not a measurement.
{"material": "amorphous Pr₀.₉Hf₀.₁O₁.₅₅ on InGaAs₂", "family": "amorphous insulators on silicon, germanium and other cubic channels", "design": {"channel": "InGaAs2", "host": "Pr", "guest": "Hf", "share": 0.1, "nitrogen": 0}, "what": "one cell of amorphous Pr₀.₉Hf₀.₁O₁.₅₅", "formula": "Hf4Pr34O59", "method": "Quenched from the melt with the learned potential PET-MAD, which also gave the vibrations, and relaxed with its cell in r²SCAN (our DFT code). The gap with vibrations is from one snapshot, so its difference from the gap at rest is noisy. A gap is at Γ. It passes over one filled level for every 20 anions, and up to as many empty ones that are spread over fewer than ten atoms. The optical permittivity is from r²SCAN in VASP.", "check_against_measurements": {"summary": "This method failed its check, against internal photoemission from one group on 12 channels and photoemission from seven groups on silicon. Between channels, a change in the insulator's conduction edge over the channel's valence edge was 0.68 eV off (root mean square), where 0.5 was allowed and predicting no change gives 0.70. A change of insulator was 0.69 eV off for electrons, against 0.64, and 0.87 for holes, against 0.92. Without silica, both were about twice as far off as predicting no change. Against internal photoemission, the conduction edges of insulators other than silica lay 0.5 eV too low on silicon, on average, and 0.5 eV too high on germanium. Barriers for holes were 0.7 eV too high on average, and Al₂O₃'s and HfO₂'s on silicon 0.9 to 2.3 eV too high. Nine of the alloy channels weren't compared, SiGe among them. The channel's gap, which the barrier for electrons subtracts, is unchecked, as are the density, the permittivity and the bonds.", "properties": {}}, "known_limit": "Where our DFT code holds a lanthanide's 4f shell in the core, it uses pslibrary's PAW files with an added f projector. That projector was set by agreement with VASP, so a repeat in VASP isn't wholly independent.", "caveats": ["The learned potential treated Pr as La. DFT has Pr with its 4f shell in the core, so the edges leave out any 4f levels.", "By our own rule, a cell is partly crystallised if its cations' strongest Bragg peak is over half a perfect crystal's. Glassy ones have 0.15 to 0.4 of it, and some lie between.", "The hybrid's gaps of these glasses can miss those of real films by about 2 eV either way. Silica's is 9.9 eV against a measured 8.9 (Afanas'ev and Stesmans, 2000)."], "quench_ps": 13.8, "partly_crystallised": false, "density_g_cm3": 6.505, "optical_permittivity_zz": 4.175, "gap_ev": {"r2scan": 3.469, "hse06": 4.416, "dielectric_dependent_pbe0": 5.061, "dielectric_dependent_pbe0_with_vibrations": 4.596}, "cations": {"Hf": {"anions_around": 5.75, "median_bond_angstrom": 2.075}, "Pr": {"anions_around": 6.471, "median_bond_angstrom": 2.434}}, "largest_force_left_ev_angstrom": 0.033, "structure_from_learned_potential": {"lattice_angstrom": [[11.904, 0.0, 0.0], [0.0, 11.904, 0.0], [0.0, 0.0, 11.904]], "sites_fractional": [["O", 0.9399, 0.0673, 0.7663], ["Pr", 0.3355, 0.681, 0.6173], ["O", 0.1939, 0.4981, 0.2925], ["O", 0.4613, 0.5927, 0.7246], ["Pr", 0.6943, 0.8562, 0.2216], ["O", 0.0699, 0.0789, 0.502], ["O", 0.3725, 0.2813, 0.5571], ["Pr", 0.1463, 0.6748, 0.3758], ["O", 0.3495, 0.6125, 0.1024], ["O", 0.659, 0.2411, 0.1108], ["O", 0.964, 0.529, 0.8262], ["O", 0.1763, 0.812, 0.2333], ["O", 0.4607, 0.2384, 0.2252], ["O", 0.217, 0.8187, 0.7435], ["Pr", 0.8692, 0.5691, 0.1899], ["Pr", 0.8493, 0.2379, 0.1801], ["O", 0.6929, 0.7858, 0.421], ["O", 0.4818, 0.7489, 0.259], ["Pr", 0.8769, 0.7429, 0.4574], ["Pr", 0.7863, 0.3797, 0.4586], ["O", 0.5977, 0.3345, 0.3854], ["O", 0.6803, 0.6448, 0.2053], ["Pr", 0.1572, 0.9157, 0.588], ["Pr", 0.1753, 0.5128, 0.0888], ["Pr", 0.6106, 0.1381, 0.365], ["O", 0.1778, 0.2603, 0.2938], ["O", 0.5884, 0.2315, 0.7152], ["O", 0.0325, 0.6439, 0.0702], ["O", 0.6811, 0.5298, 0.5541], ["O", 0.9658, 0.8606, 0.9206], ["O", 0.5488, 0.0134, 0.5031], ["O", 0.7547, 0.4075, 0.239], ["Pr", 0.883, 0.8712, 0.7407], ["Hf", 0.5891, 0.3652, 0.2089], ["O", 0.998, 0.4048, 0.1723], ["Pr", 0.9739, 0.3418, 0.8782], ["Pr", 0.431, 0.5609, 0.9041], ["O", 0.4874, 0.4966, 0.2714], ["O", 0.151, 0.341, 0.9917], ["Pr", 0.2705, 0.2823, 0.8545], ["Pr", 0.0381, 0.493, 0.6302], ["O", 0.2025, 0.8351, 0.9855], ["O", 0.2635, 0.8089, 0.461], ["O", 0.2689, 0.1109, 0.7428], ["O", 0.5569, 0.4613, 0.0637], ["Pr", 0.3064, 0.9591, 0.8644], ["Pr", 0.5704, 0.6216, 0.4164], ["O", 0.7584, 0.1832, 0.4985], ["O", 0.711, 0.762, 0.7636], ["O", 0.4866, 0.7677, 0.5238], ["Pr", 0.0145, 0.8402, 0.1137], ["Pr", 0.4465, 0.11, 0.6411], ["Pr", 0.0989, 0.6995, 0.8681], ["O", 0.4504, 0.9628, 0.0159], ["O", 0.9326, 0.2697, 0.3587], ["Pr", 0.1784, 0.217, 0.5778], ["O", 0.2987, 0.0321, 0.5032], ["Hf", 0.4304, 0.0905, 0.1329], ["Pr", 0.7761, 0.5704, 0.7341], ["O", 0.8224, 0.9238, 0.5597], ["Pr", 0.1456, 0.1865, 0.1171], ["O", 0.3047, 0.0199, 0.2084], ["Pr", 0.3507, 0.3846, 0.3791], ["Pr", 0.8633, 0.0502, 0.9452], ["O", 0.7427, 0.9168, 0.0447], ["Pr", 0.8925, 0.0569, 0.4303], ["Pr", 0.5161, 0.4183, 0.6482], ["Pr", 0.7799, 0.1708, 0.6954], ["Hf", 0.0611, 0.3828, 0.3333], ["Pr", 0.423, 0.9012, 0.3955], ["Pr", 0.1582, 0.9899, 0.3342], ["O", 0.7237, 0.9971, 0.797], ["O", 0.1563, 0.6283, 0.5626], ["O", 0.2322, 0.5663, 0.8938], ["O", 0.0345, 0.8547, 0.4365], ["Pr", 0.6132, 0.3092, 0.9153], ["O", 0.3192, 0.155, 0.0104], ["O", 0.9214, 0.6927, 0.6432], ["Pr", 0.6305, 0.8664, 0.6094], ["O", 0.6442, 0.4636, 0.8157], ["O", 0.9546, 0.5349, 0.3811], ["O", 0.9693, 0.1947, 0.0283], ["O", 0.129, 0.3825, 0.4918], ["Hf", 0.5234, 0.6153, 0.1475], ["O", 0.7723, 0.0648, 0.2793], ["O", 0.1144, 0.3293, 0.7367], ["O", 0.4117, 0.5263, 0.4994], ["O", 0.5261, 0.7161, 0.0077], ["Pr", 0.3375, 0.8107, 0.1186], ["O", 0.5322, 0.0002, 0.243], ["O", 0.4705, 0.9353, 0.7546], ["Pr", 0.6074, 0.8731, 0.9076], ["O", 0.8665, 0.3815, 0.6411], ["O", 0.8839, 0.7632, 0.2454], ["O", 0.4312, 0.3733, 0.8363], ["O", 0.796, 0.245, 0.8784], ["O", 0.0328, 0.0318, 0.199]]}, "structure_after_r2scan": {"lattice_angstrom": [[12.065, 0.112, 0.074], [0.112, 11.284, -0.097], [0.074, -0.097, 12.093]], "sites_fractional": [["O", 0.9443, 0.0526, 0.752], ["Pr", 0.3348, 0.6871, 0.6097], ["O", 0.1982, 0.4919, 0.294], ["O", 0.44, 0.5923, 0.7273], ["Pr", 0.6928, 0.8605, 0.217], ["O", 0.0723, 0.0851, 0.5063], ["O", 0.3787, 0.2848, 0.5563], ["Pr", 0.1405, 0.6768, 0.3771], ["O", 0.3544, 0.6093, 0.1], ["O", 0.6585, 0.2263, 0.1048], ["O", 0.9623, 0.5426, 0.8204], ["O", 0.1659, 0.8092, 0.2291], ["O", 0.4627, 0.2448, 0.2336], ["O", 0.2189, 0.8229, 0.7476], ["Pr", 0.8755, 0.5635, 0.1914], ["Pr", 0.8529, 0.2146, 0.1823], ["O", 0.6856, 0.7903, 0.4167], ["O", 0.4817, 0.7556, 0.2563], ["Pr", 0.8673, 0.7429, 0.4492], ["Pr", 0.7898, 0.3828, 0.4529], ["O", 0.6063, 0.3457, 0.3824], ["O", 0.6814, 0.6372, 0.2053], ["Pr", 0.1489, 0.9083, 0.5864], ["Pr", 0.1777, 0.5142, 0.095], ["Pr", 0.616, 0.1397, 0.3731], ["O", 0.18, 0.2376, 0.301], ["O", 0.5991, 0.233, 0.7094], ["O", 0.0296, 0.6378, 0.0713], ["O", 0.6727, 0.5309, 0.5562], ["O", 0.9659, 0.8545, 0.9173], ["O", 0.5464, 0.0226, 0.5098], ["O", 0.7627, 0.3961, 0.2333], ["Pr", 0.8768, 0.8553, 0.7368], ["Hf", 0.5971, 0.3617, 0.2026], ["O", 0.0117, 0.389, 0.1794], ["Pr", 0.9783, 0.3472, 0.8776], ["Pr", 0.4385, 0.5565, 0.907], ["O", 0.4865, 0.4965, 0.2663], ["O", 0.1368, 0.3432, 0.9946], ["Pr", 0.266, 0.3001, 0.8623], ["Pr", 0.0339, 0.5019, 0.6291], ["O", 0.2, 0.8418, 0.9887], ["O", 0.2602, 0.8162, 0.4439], ["O", 0.2739, 0.1239, 0.754], ["O", 0.5616, 0.4544, 0.0609], ["Pr", 0.3093, 0.963, 0.8668], ["Pr", 0.5674, 0.6179, 0.4104], ["O", 0.7622, 0.185, 0.4961], ["O", 0.7055, 0.758, 0.7608], ["O", 0.484, 0.7708, 0.5217], ["Pr", 0.0102, 0.8448, 0.1153], ["Pr", 0.449, 0.1153, 0.6531], ["Pr", 0.1092, 0.7011, 0.873], ["O", 0.4485, 0.9618, 0.0192], ["O", 0.9355, 0.2602, 0.36], ["Pr", 0.1887, 0.2184, 0.5856], ["O", 0.2961, 0.0343, 0.5197], ["Hf", 0.4315, 0.0931, 0.1389], ["Pr", 0.772, 0.5586, 0.7292], ["O", 0.8168, 0.925, 0.5626], ["Pr", 0.1373, 0.1874, 0.116], ["O", 0.3146, 0.0132, 0.2212], ["Pr", 0.3565, 0.3811, 0.374], ["Pr", 0.8632, 0.0459, 0.9307], ["O", 0.7438, 0.9226, 0.0393], ["Pr", 0.9001, 0.0527, 0.4291], ["Pr", 0.5144, 0.4226, 0.6462], ["Pr", 0.7875, 0.1686, 0.687], ["Hf", 0.0666, 0.3696, 0.3379], ["Pr", 0.4249, 0.9104, 0.3976], ["Pr", 0.1604, 0.0005, 0.3378], ["O", 0.7238, 0.0005, 0.7949], ["O", 0.1459, 0.6574, 0.5705], ["O", 0.238, 0.546, 0.9033], ["O", 0.0253, 0.8583, 0.4333], ["Pr", 0.6189, 0.3049, 0.9092], ["O", 0.3116, 0.1593, 0.0218], ["O", 0.9066, 0.6792, 0.6261], ["Pr", 0.6295, 0.8642, 0.6072], ["O", 0.6301, 0.4785, 0.8226], ["O", 0.9506, 0.5376, 0.3786], ["O", 0.9649, 0.185, 0.0246], ["O", 0.1303, 0.3867, 0.4927], ["Hf", 0.5252, 0.6186, 0.1461], ["O", 0.7729, 0.0533, 0.2835], ["O", 0.1147, 0.3364, 0.7386], ["O", 0.4104, 0.5296, 0.4957], ["O", 0.5309, 0.7154, 0.0057], ["Pr", 0.3308, 0.8141, 0.1226], ["O", 0.5359, 0.0043, 0.246], ["O", 0.4747, 0.9365, 0.7616], ["Pr", 0.6082, 0.8756, 0.9068], ["O", 0.8665, 0.3858, 0.6336], ["O", 0.8815, 0.7669, 0.2424], ["O", 0.4389, 0.3571, 0.8387], ["O", 0.8042, 0.2566, 0.866], ["O", 0.0233, 0.0402, 0.2121]]}, "run_times": ["r²SCAN and HSE06 on the channel's crystal in our DFT code (8 atoms): 279 s on 16 vCPUs (AMD EPYC).", "melt, quench and vibrations of the glass with PET-MAD, 6 runs (97 atoms): 2,466 to 2,612 s each on 4 vCPUs (AMD EPYC).", "r²SCAN relaxation of the glass in our DFT code, 6 runs (97 atoms): 261 to 1,078 s each on 16 vCPUs (AMD EPYC, Intel Xeon).", "levels of the glass in our DFT code, once with HSE06 and twice with dielectric-dependent PBE0, 6 runs (97 atoms): 232 to 570 s each on 16 vCPUs (AMD EPYC, Intel Xeon).", "melt and quench of the insulator on the channel with PET-MAD, 10 runs (230 atoms): 628 to 1,775 s each on 16 vCPUs (AMD EPYC, Intel Xeon).", "r²SCAN relaxation of the stack in our DFT code, 10 runs (230 atoms): 394 to 1,621 s each on 16 vCPUs (AMD EPYC, Intel Xeon)."]}